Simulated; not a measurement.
{"formula": "Pb2Mn2CrO9", "space_group": "P-1", "property": "effective masses", "method": {"name": "r²SCAN+U without spin–orbit coupling or phonons, as the bare bands' conductivity masses, averaged over each edge's carriers at 300 K", "program": "The DFT code and BoltzTraP2 26.3.1"}, "notes": ["A carrier's mass is the harmonic mean over directions.", "The distance to the next band is the least at one k-point, among the states within 0.1 eV of the edge.", "A density-of-states mass is that of one band with both spins which would hold as many carriers.", "Spin–orbit coupling on its heavy atoms can change the masses markedly.", "The moments are held in their order, which a real crystal may have lost at 300 K. Another order, even of nearly the same energy, can halve or double a heavy mass.", "These masses can depend strongly on the U, and with the same U two codes differed by a quarter in one of our tests. Real carriers in such a crystal may hop as small polarons, which are left out.", "Coordinates of k are in the reciprocal axes of the conventional cell.", "The remaining notes are on the crystal's structure and ground state.", "In our tests on oxides, the gap in r²SCAN with a U missed measured ones by 0.5 eV on average, and was about as often too wide as too narrow.", "r²SCAN+U can choose the wrong magnetic order, or give one to a crystal that really has none."], "caution": "Some of these results are doubtful; see the notes after them.", "structure": {"cell": {"a": 5.018, "b": 7.582, "c": 10.391, "alpha": 91.49, "beta": 98.96, "gamma": 109.28}, "sites": [["Pb", "2i", -0.0114, 0.1072, 0.3231], ["Pb", "2i", 0.4004, 0.4626, 0.7613], ["Mn", "2i", 0.0983, 0.6955, -0.0015], ["Mn", "2i", 0.3034, 0.1055, 0.0065], ["Cr", "2i", 0.3115, 0.7348, 0.4511], ["O", "2i", 0.0509, 0.8268, 0.4353], ["O", "2i", 0.0548, 0.9066, 0.0958], ["O", "2i", 0.0792, 0.4859, 0.8963], ["O", "2i", 0.1906, 0.5146, 0.3946], ["O", "2i", 0.2412, 0.2867, 0.1091], ["O", "2i", 0.3295, 0.8904, 0.9028], ["O", "2i", 0.4528, 0.1525, 0.6347], ["O", "2i", 0.4546, 0.7618, 0.6088], ["O", "2i", 0.4677, 0.7283, 0.0897]], "relaxed_in": "r²SCAN+U (U = 1.7 eV on Mn and 1 eV on Cr)", "starting_structure": "a measured one from the Crystallography Open Database"}, "values": {"electron_mass_mₑ": 3.2, "electron_masses_by_direction_mₑ": {"at 26° from [1−10]": 2.0, "at 19° from [110]": 4.2, "at 14° from [011]": 5.0}, "electron_density_of_states_mass_mₑ": 2.0, "effective_density_of_conduction_states_at_300_K_per_cm3": 6.9e+19, "conduction_bottom_at": "zone-boundary point k = (0.5, 0, 0)", "distance_to_the_next_conduction_band_of_its_spin_eV": 0.01, "distance_to_the_conduction_bottom_of_the_other_spin_eV": 0.2, "hole_mass_mₑ": 7.4, "hole_masses_by_direction_mₑ": {"at 24° from [1−10]": 4.1, "at 27° from [111]": 10, "at 15° from [11−1]": 14}, "hole_density_of_states_mass_mₑ": 4.5, "effective_density_of_valence_states_at_300_K_per_cm3": 2.4e+20, "valence_top_at": "zone-boundary point k = (−0.5, 0.5, 0.5)", "distance_to_the_next_valence_band_of_its_spin_eV": 0.26, "distance_to_the_valence_top_of_the_other_spin_eV": 0.37}, "ground_state": {"method": "r²SCAN+U", "program": "dft", "energy_above_hull_meV_per_atom": 0, "magnetic_order": "ferromagnetic", "kind_of_order_is_decided_in_this_method": false}, "notes_on_the_results": {"notes": ["The remaining notes are on the crystal's structure and ground state.", "The magnetic order is undecided, since the lowest states are too close to rank with confidence.", "The gap depends on the order: in r²SCAN+U and on the same k-points, another state, with opposed spins and no net moment, has a gap that is 0.27 eV wider."], "on_the_method": {"known_error": "We have no test on magnets or on bands as narrow as its electrons' and holes', whose masses depend strongly on the functional and the U, and whose real carriers often hop as small polarons."}}, "run_times": {"this_property": ["r²SCAN+U single point with band energies, 7 runs (28 atoms, 112 k-points, spin-polarised): from 72 s (bands at 82 k-points) to 2.0 min (bands at 300 k-points) on 16 vCPUs (AMD EPYC), summing to 11 min.", "BoltzTraP2, band interpolation and Boltzmann transport (28 atoms, 13 bands, 585 irreducible k-points): 8 s on 4 vCPUs (AMD EPYC).", "Together these used 3.0 vCPU-hours."]}}